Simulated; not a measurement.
{"formula": "CsMo3Se3", "space_group": "P6_3/m", "property": "electron–phonon coupling and superconductivity", "method": {"name": "An attempt at harmonic phonons and their coupling to the electrons by linear response in r²SCAN, without spin–orbit coupling", "program": "dft", "known_error": "In our tests on 39 superconductors it gave 0.3 to 5.5 times the measured transition temperature, and typically 1.3 times, on 20 its λ was typically 1.5 times the value inferred from experiment, and a few metals that hardly superconduct, or don't, got transitions of up to 12 K."}, "notes": ["The run wasn't on the structure given, but on the one to which it relaxes again in r²SCAN without dispersion forces."], "caution": "The crystal's structure or ground state is in some doubt; see the notes after the results.", "values": {"electron_phonon_coupling_lambda": null, "superconducting_temperature_K": null}, "structure": {"cell": {"a": 9.565, "c": 4.482}, "sites": [["Cs", "2c", "1/3", "2/3", 0.25], ["Mo", "6h", 0.0244, 0.1698, 0.25], ["Se", "6h", 0.3395, 0.2891, 0.25]], "relaxed_in": "r²SCAN+rVV10", "starting_structure": "a calculated one from the Materials Project"}, "ground_state": {"method": "r²SCAN+rVV10", "program": "dft", "energy_above_hull_meV_per_atom": 0, "magnetic_order": "none"}, "notes_on_the_results": {"notes": ["No value is given. On its mesh of k-points, and without spin–orbit coupling, r²SCAN gives it a gap of about 0.6 eV, so the linear response wasn't started. The crystal may be a semiconductor, or a semimetal whose small pockets that mesh misses.", "The remaining notes are on the crystal's structure and ground state.", "The ground state's bands, in r²SCAN+rVV10, touch or overlap only slightly, and that functional can close a real gap."]}, "run_times": {"this_property": ["r²SCAN single point, 2 runs (14 atoms): 11 s (45 k-points) and 26 s (160 k-points) on 4 vCPUs (Intel Xeon).", "r²SCAN single point (14 atoms, 275 k-points): 9 s on 16 vCPUs (Intel Xeon).", "r²SCAN relaxation (14 atoms, 45 k-points, 5 steps): 23 s on 4 vCPUs (Intel Xeon).", "r²SCAN relaxation (14 atoms, 63 k-points, 2 steps): 5 s on 16 vCPUs (AMD EPYC).", "Together these used 7.7 vCPU-minutes."]}}